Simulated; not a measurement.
{"series": "Cr in conducting carbides, on a metal's site", "what_changes": "the host", "about": "These values are gathered from the members' own records, and the series may have further members that aren't given here. A pair of members is compared in the methods that have both. The methods disagree on it if two put it in opposite orders, each by more than any stated margin, and it's otherwise too close to tell if one is within that margin. Signs are counted likewise. A percentage is null where the mean size is within the margin. Agreement between methods doesn't show that they're right.", "quantities": [{"quantity": "the solution energy from the guest's element, with the replaced atom going to its own pure element, in eV", "methods_and_checks": [{"for": ["TiC (Ti site)", "Ti₂AlC (Al site)", "Ti₂AlC (Ti site)", "Ti₃SiC₂ (Ti site)", "V₂AlC (Al site)", "V₂AlC (V site)", "ZrC (Zr site)", "NbC (Nb site)", "Mo₂C (Mo site)", "hexagonal MoC (Mo site)", "HfC (Hf site)", "TaC (Ta site)", "Ta₂AlC (Al site)", "Ta₂AlC (Ta site)", "Ta₂C (Ta site)", "WC (W site)", "W₂C (W site)"], "about": "Calculated in the DFT code at 0 K, at r²SCAN's structures, which began from a learned potential's search. The other methods are single points. These solution energies haven't been checked against measurements."}, {"for": ["VC (V site)"], "about": "The other methods are single points. These solution energies haven't been checked against measurements."}], "members": [{"member": "TiC (Ti site)", "r²SCAN": 2.46, "PBEsol": 2.08, "RPBE": 2.1, "optB86b-vdW": 2.15}, {"member": "Ti₂AlC (Al site)", "r²SCAN": 1.91, "PBEsol": 2.47, "RPBE": 2.03, "optB86b-vdW": 2.35}, {"member": "Ti₂AlC (Ti site)", "r²SCAN": 1.53, "PBEsol": 1.18, "RPBE": 1.22, "optB86b-vdW": 1.22}, {"member": "Ti₃SiC₂ (Ti site)", "r²SCAN": 1.81, "PBEsol": 1.58, "RPBE": 1.57, "optB86b-vdW": 1.64}, {"member": "VC (V site)"}, {"member": "V₂AlC (Al site)", "r²SCAN": 1.45, "PBEsol": 1.62, "RPBE": 1.38, "optB86b-vdW": 1.56}, {"member": "V₂AlC (V site)", "r²SCAN": 1.0, "PBEsol": 0.72, "RPBE": 0.75, "optB86b-vdW": 0.73}, {"member": "ZrC (Zr site)", "r²SCAN": 3.57, "PBEsol": 3.61, "RPBE": 3.36, "optB86b-vdW": 3.57}, {"member": "NbC (Nb site)", "note": "Its own record lists a doubt.", "r²SCAN": 1.68, "PBEsol": 2.02, "RPBE": 1.78, "optB86b-vdW": 1.93}, {"member": "Mo₂C (Mo site)", "r²SCAN": 0.41, "PBEsol": 0.37, "RPBE": 0.33, "optB86b-vdW": 0.36}, {"member": "hexagonal MoC (Mo site)", "r²SCAN": 1.0, "PBEsol": 0.67, "RPBE": 0.66, "optB86b-vdW": 0.66}, {"member": "HfC (Hf site)", "r²SCAN": 3.45, "PBEsol": 3.52, "RPBE": 3.28, "optB86b-vdW": 3.47}, {"member": "TaC (Ta site)", "r²SCAN": 1.45, "PBEsol": 1.88, "RPBE": 1.61, "optB86b-vdW": 1.76}, {"member": "Ta₂AlC (Al site)", "r²SCAN": 1.42, "PBEsol": 1.83, "RPBE": 1.45, "optB86b-vdW": 1.73}, {"member": "Ta₂AlC (Ta site)", "r²SCAN": 1.22, "PBEsol": 1.28, "RPBE": 1.14, "optB86b-vdW": 1.23}, {"member": "Ta₂C (Ta site)", "r²SCAN": 1.67, "PBEsol": 1.45, "RPBE": 1.44, "optB86b-vdW": 1.45}, {"member": "WC (W site)", "r²SCAN": 1.04, "PBEsol": 0.74, "RPBE": 0.72, "optB86b-vdW": 0.73}, {"member": "W₂C (W site)", "r²SCAN": -0.06, "PBEsol": 0.08, "RPBE": -0.04, "optB86b-vdW": 0.04}]}, {"quantity": "the migration barrier of the guest and a vacancy as a pair, along the easiest direction, in eV", "methods_and_checks": [{"for": ["Ti₂AlC (Al site)", "V₂AlC (Al site)", "ZrC (Zr site)", "NbC (Nb site)", "Mo₂C (Mo site)", "hexagonal MoC (Mo site)", "HfC (Hf site)", "Ta₂AlC (Al site)", "Ta₂C (Ta site)", "WC (W site)", "W₂C (W site)"], "about": "Calculated in the DFT code at 0 K, at r²SCAN's structures, which began from a learned potential's search. The other methods are single points. In compounds, activation energies were on average 51% off the measured ones, and 9 of 10 were too high. That misses our mark for the values."}, {"for": ["VC (V site)"], "about": "The other methods are single points. In compounds, activation energies were on average 51% off the measured ones, and 9 of 10 were too high. That misses our mark for the values."}]}, {"quantity": "the activation energy at a fixed concentration of vacancies, in eV", "methods_and_checks": [{"for": ["Ti₂AlC (Al site)", "V₂AlC (Al site)", "ZrC (Zr site)", "NbC (Nb site)", "Mo₂C (Mo site)", "hexagonal MoC (Mo site)", "HfC (Hf site)", "Ta₂AlC (Al site)", "Ta₂C (Ta site)", "WC (W site)", "W₂C (W site)"], "about": "Calculated in the DFT code at 0 K, at r²SCAN's structures, which began from a learned potential's search. The other methods are single points. In compounds, activation energies were on average 51% off the measured ones, and 9 of 10 were too high. That misses our mark for the values."}, {"for": ["VC (V site)"], "about": "The other methods are single points. In compounds, activation energies were on average 51% off the measured ones, and 9 of 10 were too high. That misses our mark for the values."}]}, {"quantity": "the binding energy of the lowest pair of the guest and a vacancy, positive where they attract, in eV", "methods_and_checks": [{"for": ["Ti₂AlC (Al site)", "V₂AlC (Al site)", "ZrC (Zr site)", "NbC (Nb site)", "Mo₂C (Mo site)", "hexagonal MoC (Mo site)", "HfC (Hf site)", "Ta₂AlC (Al site)", "Ta₂C (Ta site)", "WC (W site)", "W₂C (W site)"], "about": "Calculated in the DFT code at 0 K, at r²SCAN's structures, which began from a learned potential's search. The other methods are single points. In compounds, activation energies were on average 51% off the measured ones, and 9 of 10 were too high. That misses our mark for the values."}, {"for": ["VC (V site)"], "about": "The other methods are single points. In compounds, activation energies were on average 51% off the measured ones, and 9 of 10 were too high. That misses our mark for the values."}]}]}